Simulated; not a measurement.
{"material": "amorphous Ta₀.₆La₀.₄O₁.₈N₀.₂ on Si", "family": "amorphous insulators on silicon, germanium and other cubic channels", "design": {"channel": "Si", "host": "Ta", "guest": "La", "share": 0.4, "nitrogen": 0.1}, "what": "one periodic stack of amorphous Ta₀.₆La₀.₄O₁.₈N₀.₂ and Si(001), with two interfaces", "formula": "La14Ta21N9O76Si88", "method": "A stack is periodic, with two abrupt interfaces on Si(001), and has no native oxide, interlayer, hydrogen or fixed charge. The insulator has just enough extra anions to take the electrons of the faces' cut bonds. The insulator was melted and quenched between the faces by the learned potential PET-MAD, with every mass set to 25 u, under restraints that keep the channel whole, its back bonds free of anions, the anions apart and the film unpolarised. Then r²SCAN relaxed it for up to about eight steps at one k-point, with the channel's inner planes held, and lined up the two sides by the potentials at their atoms. The insulator's edges are medians over 6 cells of the glass alone, which PET-MAD quenched and r²SCAN relaxed. They are from PBE0 with 1/ε∞ of exact exchange, in one snapshot of PET-MAD's zero-point and 300 K vibrations. The channel's edges are HSE06's at r²SCAN's lattice, with the valence edge raised as spin–orbit coupling raises r²SCAN's. The code is our DFT code, but for the channel's lattice and spin–orbit shift and the glass's ε∞, which are VASP's.", "check_against_measurements": {"summary": "This method failed its check, against internal photoemission from one group on 12 channels and photoemission from seven groups on silicon. Between channels, a change in the insulator's conduction edge over the channel's valence edge was 0.68 eV off (root mean square), where 0.5 was allowed and predicting no change gives 0.70. A change of insulator was 0.69 eV off for electrons, against 0.64, and 0.87 for holes, against 0.92. Without silica, both were about twice as far off as predicting no change. Against internal photoemission, the conduction edges of insulators other than silica lay 0.5 eV too low on silicon, on average, and 0.5 eV too high on germanium. Barriers for holes were 0.7 eV too high on average, and Al₂O₃'s and HfO₂'s on silicon 0.9 to 2.3 eV too high. Nine of the alloy channels weren't compared, SiGe among them. The channel's gap, which the barrier for electrons subtracts, is unchecked, as are the density, the permittivity and the bonds.", "properties": {}}, "caveats": ["The potential feels no long-range field, and it sets where the ions near the interface end up, and so the interface's dipole. Melting eight pairs again in r²SCAN moved their mean barriers by up to 0.7 eV, and the standard errors leave that out.", "A stack has a gap if r²SCAN gives it over 0.3 eV at its one k-point. The others are averaged in, and the mean is unsound if they are the majority.", "By our own rule, a cell is partly crystallised if its cations' strongest Bragg peak is over half a perfect crystal's. Glassy ones have 0.15 to 0.4 of it, and some lie between.", "The hybrid's gaps of these glasses can miss those of real films by about 2 eV either way. Silica's is 9.9 eV against a measured 8.9 (Afanas'ev and Stesmans, 2000)."], "against_photoemission": "This very pair wasn't compared. In the check's Ta₂O₅ on Si, the barrier for holes is 0.53 eV above one group's measured value. Nitrogen moves the valence edge, and this design may miss by another amount.", "this_stack": {"electron_barrier_ev": 1.165, "hole_barrier_ev": 2.729, "r2scan_gap_at_one_k_point_ev": 1.271}, "mean_of_all_stacks": {"electron_barrier_ev": 1.221, "hole_barrier_ev": 2.673, "percent_with_a_gap": 100.0}, "partly_crystallised": false, "strongest_bragg_peak_of_the_cations": 0.259, "mean_atom_of_the_channel_faces": {"bonds_to_insulator_anions": 2.0, "bonds_to_insulator_cations": 0.0, "bonds_along_the_face": 0.0, "share_with_under_four_bonds": 0.0}, "largest_force_left_ev_angstrom": 0.473, "quench_ps": 13.8, "structure_from_learned_potential": {"lattice_angstrom": [[10.88, 0.0, 0.0], [0.0, 10.88, 0.0], [0.0, 0.0, 31.146]], "sites_fractional": [["Si", 0.0288, 0.0057, 0.439], ["Si", 0.2273, 0.2219, 0.4362], ["Si", 0.0185, 0.5296, 0.4338], ["Si", 0.2325, 0.7315, 0.4352], ["Si", 0.5294, 0.008, 0.441], ["Si", 0.7231, 0.2257, 0.4356], ["Si", 0.5349, 0.5066, 0.4396], ["Si", 0.7424, 0.7097, 0.4385], ["Si", 0.1248, 0.3734, 0.3953], ["Si", 0.3796, 0.1154, 0.3965], ["Si", 0.1292, 0.8724, 0.3907], ["Si", 0.3841, 0.6196, 0.3974], ["Si", 0.6203, 0.3654, 0.3908], ["Si", 0.8766, 0.1158, 0.3978], ["Si", 0.6295, 0.8615, 0.3972], ["Si", 0.8761, 0.6224, 0.3883], ["Si", 0.9953, 0.2485, 0.3516], ["Si", 0.2538, 0.9997, 0.3493], ["Si", 0.0002, 0.752, 0.3477], ["Si", 0.2536, 0.4985, 0.3515], ["Si", 0.4926, 0.2443, 0.3492], ["Si", 0.7508, 0.9938, 0.352], ["Si", 0.4986, 0.7492, 0.3511], ["Si", 0.7474, 0.4942, 0.3485], ["Si", 0.125, 0.125, 0.3056], ["Si", 0.375, 0.375, 0.3056], ["Si", 0.125, 0.625, 0.3056], ["Si", 0.375, 0.875, 0.3056], ["Si", 0.625, 0.125, 0.3056], ["Si", 0.875, 0.375, 0.3056], ["Si", 0.625, 0.625, 0.3056], ["Si", 0.875, 0.875, 0.3056], ["Si", 0.0, 0.0, 0.262], ["Si", 0.25, 0.25, 0.262], ["Si", 0.0, 0.5, 0.262], ["Si", 0.25, 0.75, 0.262], ["Si", 0.5, 0.0, 0.262], ["Si", 0.75, 0.25, 0.262], ["Si", 0.5, 0.5, 0.262], ["Si", 0.75, 0.75, 0.262], ["Si", 0.125, 0.375, 0.2183], ["Si", 0.375, 0.125, 0.2183], ["Si", 0.125, 0.875, 0.2183], ["Si", 0.375, 0.625, 0.2183], ["Si", 0.625, 0.375, 0.2183], ["Si", 0.875, 0.125, 0.2183], ["Si", 0.625, 0.875, 0.2183], ["Si", 0.875, 0.625, 0.2183], ["Si", 0.0, 0.25, 0.1747], ["Si", 0.25, 0.0, 0.1747], ["Si", 0.0, 0.75, 0.1747], ["Si", 0.25, 0.5, 0.1747], ["Si", 0.5, 0.25, 0.1747], ["Si", 0.75, 0.0, 0.1747], ["Si", 0.5, 0.75, 0.1747], ["Si", 0.75, 0.5, 0.1747], ["Si", 0.125, 0.125, 0.131], ["Si", 0.375, 0.375, 0.131], ["Si", 0.125, 0.625, 0.131], ["Si", 0.375, 0.875, 0.131], ["Si", 0.625, 0.125, 0.131], ["Si", 0.875, 0.375, 0.131], ["Si", 0.625, 0.625, 0.131], ["Si", 0.875, 0.875, 0.131], ["Si", 0.0043, 0.9996, 0.087], ["Si", 0.2412, 0.2551, 0.0874], ["Si", 0.0029, 0.4999, 0.0848], ["Si", 0.2449, 0.7544, 0.0853], ["Si", 0.5033, 0.9991, 0.0872], ["Si", 0.7439, 0.2555, 0.0879], ["Si", 0.5, 0.5068, 0.0856], ["Si", 0.7465, 0.7492, 0.0855], ["Si", 0.1251, 0.3749, 0.0372], ["Si", 0.3711, 0.1281, 0.0487], ["Si", 0.1289, 0.8851, 0.0382], ["Si", 0.3713, 0.6322, 0.0415], ["Si", 0.6304, 0.386, 0.0411], ["Si", 0.8701, 0.1254, 0.0484], ["Si", 0.6216, 0.874, 0.0398], ["Si", 0.8779, 0.6292, 0.0415], ["Si", 0.9722, 0.2515, 0.0002], ["Si", 0.2798, 0.0006, 0.9968], ["Si", 0.9784, 0.7785, 0.9979], ["Si", 0.2776, 0.4881, 0.995], ["Si", 0.4732, 0.2736, 0.0082], ["Si", 0.7708, 0.989, 0.0016], ["Si", 0.4706, 0.7755, 0.9951], ["Si", 0.7823, 0.484, 0.9942], ["O", 0.8347, 0.9077, 0.8835], ["O", 0.4844, 0.8562, 0.7464], ["O", 0.9872, 0.9461, 0.7071], ["Ta", 0.7389, 0.2273, 0.5845], ["La", 0.8803, 0.6999, 0.8979], ["Ta", 0.3352, 0.8017, 0.7871], ["O", 0.3315, 0.9654, 0.8083], ["O", 0.505, 0.3617, 0.7208], ["Ta", 0.6266, 0.1728, 0.921], ["O", 0.1136, 0.6408, 0.4505], ["O", 0.9589, 0.667, 0.6864], ["O", 0.75, 0.1065, 0.5482], ["La", 0.7003, 0.2364, 0.7317], ["La", 0.1861, 0.6153, 0.688], ["N", 0.7243, 0.6888, 0.6396], ["O", 0.6399, 0.342, 0.909], ["O", 0.7643, 0.322, 0.4743], ["Ta", 0.7048, 0.0872, 0.8259], ["O", 0.5857, 0.8707, 0.6559], ["O", 0.093, 0.3855, 0.802], ["O", 0.6022, 0.202, 0.8008], ["O", 0.2755, 0.3078, 0.8933], ["O", 0.5174, 0.1896, 0.9677], ["N", 0.2538, 0.5456, 0.9448], ["Ta", 0.3372, 0.4002, 0.5187], ["O", 0.8601, 0.3725, 0.8236], ["O", 0.3391, 0.0292, 0.5465], ["La", 0.6639, 0.7291, 0.7975], ["La", 0.007, 0.8067, 0.7659], ["La", 0.8747, 0.3639, 0.8979], ["O", 0.2268, 0.1742, 0.7567], ["O", 0.0075, 0.9329, 0.4828], ["O", 0.876, 0.8884, 0.9825], ["O", 0.3857, 0.3812, 0.9876], ["N", 0.67, 0.5743, 0.4616], ["O", 0.9168, 0.2499, 0.7097], ["Ta", 0.1772, 0.9355, 0.8583], ["Ta", 0.7778, 0.4782, 0.5013], ["La", 0.028, 0.1738, 0.7997], ["N", 0.7425, 0.0648, 0.9538], ["O", 0.0801, 0.3451, 0.9286], ["O", 0.8951, 0.2317, 0.6152], ["Ta", 0.2342, 0.4953, 0.7889], ["O", 0.3862, 0.9902, 0.6659], ["La", 0.1867, 0.0103, 0.6984], ["O", 0.2707, 0.5256, 0.8477], ["O", 0.2918, 0.2258, 0.6706], ["O", 0.3703, 0.3689, 0.7885], ["O", 0.2294, 0.5195, 0.5256], ["O", 0.6682, 0.6872, 0.8751], ["N", 0.7728, 0.1515, 0.8784], ["O", 0.1906, 0.7761, 0.8217], ["O", 0.8172, 0.7616, 0.4786], ["Ta", 0.1538, 0.1809, 0.9129], ["O", 0.4621, 0.1265, 0.7322], ["O", 0.0706, 0.4392, 0.6554], ["O", 0.4832, 0.9376, 0.4844], ["Ta", 0.3678, 0.8768, 0.5271], ["O", 0.2195, 0.819, 0.7372], ["O", 0.9388, 0.504, 0.4792], ["O", 0.3047, 0.8797, 0.8927], ["O", 0.2858, 0.7946, 0.4784], ["O", 0.2031, 0.8241, 0.5542], ["Ta", 0.1814, 0.4683, 0.8988], ["O", 0.4733, 0.4512, 0.4836], ["Ta", 0.5163, 0.9755, 0.705], ["O", 0.2381, 0.422, 0.7249], ["Ta", 0.9414, 0.5001, 0.7947], ["La", 0.3877, 0.1485, 0.6078], ["O", 0.6367, 0.9308, 0.8241], ["O", 0.0115, 0.7113, 0.9539], ["O", 0.3774, 0.3302, 0.5704], ["O", 0.9588, 0.8601, 0.5918], ["O", 0.4044, 0.67, 0.6557], ["Ta", 0.8035, 0.6079, 0.7006], ["Ta", 0.5002, 0.5027, 0.7603], ["O", 0.9967, 0.1526, 0.9599], ["O", 0.2435, 0.0899, 0.956], ["O", 0.1667, 0.803, 0.6498], ["O", 0.3829, 0.8961, 0.9815], ["O", 0.9913, 0.1792, 0.8797], ["La", 0.3842, 0.1764, 0.8261], ["O", 0.8816, 0.6569, 0.8151], ["N", 0.7894, 0.4498, 0.6519], ["O", 0.4643, 0.8028, 0.5716], ["O", 0.5262, 0.0923, 0.8806], ["O", 0.02, 0.5293, 0.8786], ["O", 0.5749, 0.5149, 0.8131], ["O", 0.6826, 0.0398, 0.7036], ["O", 0.1251, 0.1187, 0.4478], ["Ta", 0.7325, 0.5515, 0.603], ["O", 0.0446, 0.9647, 0.8125], ["O", 0.5157, 0.7164, 0.9496], ["O", 0.8219, 0.1028, 0.7833], ["O", 0.4571, 0.7481, 0.8284], ["O", 0.566, 0.5707, 0.5918], ["La", 0.9876, 0.7554, 0.5172], ["O", 0.6054, 0.191, 0.6188], ["Ta", 0.9333, 0.3451, 0.6607], ["Ta", 0.3362, 0.2763, 0.724], ["La", 0.8228, 0.8953, 0.6662], ["O", 0.1626, 0.047, 0.6205], ["O", 0.7561, 0.5386, 0.9458], ["La", 0.5498, 0.5426, 0.9007], ["O", 0.8247, 0.5902, 0.5511], ["O", 0.2707, 0.2772, 0.4824], ["O", 0.625, 0.1213, 0.4528], ["O", 0.094, 0.5927, 0.7667], ["O", 0.7868, 0.7679, 0.7306], ["O", 0.0625, 0.967, 0.9054], ["O", 0.6211, 0.5904, 0.7297], ["La", 0.5074, 0.8653, 0.8892], ["Ta", 0.8922, 0.044, 0.9118], ["N", 0.8567, 0.4877, 0.7423], ["Ta", 0.1237, 0.8904, 0.6026], ["Ta", 0.5289, 0.7289, 0.6248], ["O", 0.7215, 0.3859, 0.5545], ["N", 0.2023, 0.113, 0.8572], ["O", 0.8722, 0.3602, 0.9824], ["N", 0.3577, 0.6101, 0.7624]]}, "structure_after_r2scan": {"lattice_angstrom": [[10.88, 0.0, 0.0], [0.0, 10.88, 0.0], [0.0, 0.0, 31.146]], "sites_fractional": [["Si", 0.0337, 0.0026, 0.4401], ["Si", 0.2235, 0.2248, 0.4361], ["Si", 0.0183, 0.5322, 0.4317], ["Si", 0.2383, 0.7287, 0.4322], ["Si", 0.521, 0.0184, 0.4427], ["Si", 0.7221, 0.228, 0.4358], ["Si", 0.5307, 0.5122, 0.4392], ["Si", 0.743, 0.7141, 0.4394], ["Si", 0.1227, 0.3735, 0.3944], ["Si", 0.377, 0.121, 0.3964], ["Si", 0.1322, 0.874, 0.3904], ["Si", 0.3862, 0.6193, 0.394], ["Si", 0.6194, 0.3672, 0.3915], ["Si", 0.8772, 0.1144, 0.3997], ["Si", 0.6241, 0.8661, 0.4], ["Si", 0.8735, 0.6265, 0.3878], ["Si", 0.9935, 0.2462, 0.3516], ["Si", 0.2548, 0.0017, 0.3489], ["Si", 0.0017, 0.7535, 0.3475], ["Si", 0.2529, 0.4972, 0.3504], ["Si", 0.4936, 0.2458, 0.349], ["Si", 0.7498, 0.9946, 0.353], ["Si", 0.5012, 0.7528, 0.3505], ["Si", 0.7469, 0.4951, 0.3484], ["Si", 0.125, 0.125, 0.3056], ["Si", 0.375, 0.375, 0.3056], ["Si", 0.125, 0.625, 0.3056], ["Si", 0.375, 0.875, 0.3056], ["Si", 0.625, 0.125, 0.3056], ["Si", 0.875, 0.375, 0.3056], ["Si", 0.625, 0.625, 0.3056], ["Si", 0.875, 0.875, 0.3056], ["Si", 0.0, 0.0, 0.262], ["Si", 0.25, 0.25, 0.262], ["Si", 0.0, 0.5, 0.262], ["Si", 0.25, 0.75, 0.262], ["Si", 0.5, 0.0, 0.262], ["Si", 0.75, 0.25, 0.262], ["Si", 0.5, 0.5, 0.262], ["Si", 0.75, 0.75, 0.262], ["Si", 0.125, 0.375, 0.2183], ["Si", 0.375, 0.125, 0.2183], ["Si", 0.125, 0.875, 0.2183], ["Si", 0.375, 0.625, 0.2183], ["Si", 0.625, 0.375, 0.2183], ["Si", 0.875, 0.125, 0.2183], ["Si", 0.625, 0.875, 0.2183], ["Si", 0.875, 0.625, 0.2183], ["Si", 0.0, 0.25, 0.1747], ["Si", 0.25, 0.0, 0.1747], ["Si", 0.0, 0.75, 0.1747], ["Si", 0.25, 0.5, 0.1747], ["Si", 0.5, 0.25, 0.1747], ["Si", 0.75, 0.0, 0.1747], ["Si", 0.5, 0.75, 0.1747], ["Si", 0.75, 0.5, 0.1747], ["Si", 0.125, 0.125, 0.131], ["Si", 0.375, 0.375, 0.131], ["Si", 0.125, 0.625, 0.131], ["Si", 0.375, 0.875, 0.131], ["Si", 0.625, 0.125, 0.131], ["Si", 0.875, 0.375, 0.131], ["Si", 0.625, 0.625, 0.131], ["Si", 0.875, 0.875, 0.131], ["Si", 0.005, 0.9985, 0.0874], ["Si", 0.242, 0.2551, 0.0877], ["Si", 0.0052, 0.4978, 0.085], ["Si", 0.2459, 0.7539, 0.0854], ["Si", 0.5029, 0.9998, 0.0878], ["Si", 0.7465, 0.2536, 0.0886], ["Si", 0.5006, 0.506, 0.0857], ["Si", 0.7472, 0.7488, 0.086], ["Si", 0.1281, 0.3727, 0.0364], ["Si", 0.3717, 0.1289, 0.0493], ["Si", 0.1293, 0.8849, 0.0384], ["Si", 0.3726, 0.6319, 0.0412], ["Si", 0.6328, 0.3825, 0.0424], ["Si", 0.8724, 0.1251, 0.0489], ["Si", 0.6228, 0.8768, 0.0408], ["Si", 0.8803, 0.6278, 0.043], ["Si", 0.9742, 0.2499, 0.0003], ["Si", 0.2781, 0.0041, 0.9977], ["Si", 0.9796, 0.7759, 0.9989], ["Si", 0.2829, 0.4848, 0.9945], ["Si", 0.4786, 0.2697, 0.0086], ["Si", 0.7735, 0.9893, 0.0025], ["Si", 0.4707, 0.7826, 0.9971], ["Si", 0.7863, 0.4799, 0.9976], ["O", 0.8502, 0.8968, 0.8873], ["O", 0.4631, 0.881, 0.7408], ["O", 0.9797, 0.9629, 0.7085], ["Ta", 0.7266, 0.234, 0.5807], ["La", 0.8729, 0.689, 0.8995], ["Ta", 0.3319, 0.8051, 0.7796], ["O", 0.3337, 0.9633, 0.8121], ["O", 0.4947, 0.3718, 0.7125], ["Ta", 0.6275, 0.1621, 0.9208], ["O", 0.1165, 0.6421, 0.447], ["O", 0.9605, 0.6796, 0.6862], ["O", 0.7472, 0.1174, 0.5435], ["La", 0.6943, 0.2556, 0.7368], ["La", 0.1818, 0.6306, 0.6828], ["N", 0.7301, 0.7056, 0.6363], ["O", 0.6458, 0.3324, 0.9113], ["O", 0.7633, 0.3263, 0.4743], ["Ta", 0.7005, 0.0776, 0.8256], ["O", 0.5843, 0.8791, 0.6567], ["O", 0.0887, 0.3886, 0.7961], ["O", 0.5953, 0.1946, 0.8022], ["O", 0.2782, 0.307, 0.8902], ["O", 0.5211, 0.1825, 0.9684], ["N", 0.2633, 0.5382, 0.9436], ["Ta", 0.3155, 0.4207, 0.5158], ["O", 0.8623, 0.3698, 0.8212], ["O", 0.2944, 0.0043, 0.5549], ["La", 0.668, 0.7085, 0.7965], ["La", 0.0024, 0.8121, 0.7638], ["La", 0.8748, 0.3568, 0.8966], ["O", 0.2152, 0.1773, 0.7523], ["O", 0.0228, 0.9234, 0.4829], ["O", 0.877, 0.8861, 0.9858], ["O", 0.397, 0.3823, 0.9871], ["N", 0.6674, 0.5777, 0.461], ["O", 0.9086, 0.2701, 0.7114], ["Ta", 0.18, 0.9367, 0.8537], ["Ta", 0.7784, 0.4842, 0.4998], ["La", 0.022, 0.1764, 0.7973], ["N", 0.747, 0.0617, 0.9543], ["O", 0.0852, 0.3392, 0.9278], ["O", 0.874, 0.2331, 0.6165], ["Ta", 0.2305, 0.5004, 0.7851], ["O", 0.3875, 0.0144, 0.6589], ["La", 0.1791, 0.0181, 0.691], ["O", 0.2593, 0.5275, 0.8445], ["O", 0.279, 0.2349, 0.6671], ["O", 0.3577, 0.3721, 0.7831], ["O", 0.1959, 0.5295, 0.522], ["O", 0.652, 0.6628, 0.8756], ["N", 0.7727, 0.1404, 0.8777], ["O", 0.1876, 0.7824, 0.8154], ["O", 0.8207, 0.7598, 0.4796], ["Ta", 0.1535, 0.175, 0.9111], ["O", 0.4527, 0.1434, 0.7305], ["O", 0.0619, 0.4441, 0.6521], ["O", 0.4627, 0.9659, 0.4881], ["Ta", 0.3603, 0.8659, 0.5266], ["O", 0.2084, 0.8287, 0.7319], ["O", 0.9403, 0.5073, 0.4777], ["O", 0.2895, 0.8613, 0.8918], ["O", 0.3087, 0.7794, 0.4748], ["O", 0.209, 0.7935, 0.5491], ["Ta", 0.1842, 0.464, 0.8977], ["O", 0.4557, 0.4739, 0.4829], ["Ta", 0.5102, 0.9968, 0.6998], ["O", 0.2357, 0.4354, 0.7191], ["Ta", 0.9365, 0.5035, 0.7917], ["La", 0.364, 0.1703, 0.6023], ["O", 0.6504, 0.9144, 0.8238], ["O", 0.0084, 0.7105, 0.9541], ["O", 0.3558, 0.3563, 0.5679], ["O", 0.9833, 0.8729, 0.5814], ["O", 0.4017, 0.6796, 0.6544], ["Ta", 0.8007, 0.6239, 0.6972], ["Ta", 0.4897, 0.5222, 0.744], ["O", 0.9945, 0.1524, 0.9596], ["O", 0.2451, 0.0945, 0.9569], ["O", 0.1764, 0.8303, 0.6413], ["O", 0.3798, 0.899, 0.9831], ["O", 0.9897, 0.1803, 0.8783], ["La", 0.3812, 0.1824, 0.8229], ["O", 0.8818, 0.6545, 0.8177], ["N", 0.7895, 0.4653, 0.6518], ["O", 0.4684, 0.8061, 0.5701], ["O", 0.528, 0.0812, 0.8796], ["O", 0.0179, 0.5236, 0.8817], ["O", 0.5752, 0.5064, 0.7935], ["O", 0.6757, 0.0664, 0.7005], ["O", 0.1263, 0.1189, 0.4498], ["Ta", 0.7347, 0.5623, 0.6019], ["O", 0.0347, 0.9655, 0.8144], ["O", 0.5181, 0.727, 0.9513], ["O", 0.8155, 0.1061, 0.7829], ["O", 0.4579, 0.7473, 0.8187], ["O", 0.5656, 0.5777, 0.5942], ["La", 0.9988, 0.7405, 0.5177], ["O", 0.5833, 0.1975, 0.6095], ["Ta", 0.9262, 0.3503, 0.6592], ["Ta", 0.3244, 0.283, 0.7206], ["La", 0.8164, 0.9187, 0.6674], ["O", 0.1455, 0.0706, 0.6186], ["O", 0.7539, 0.537, 0.9498], ["La", 0.5493, 0.5337, 0.9176], ["O", 0.8298, 0.5933, 0.5498], ["O", 0.2663, 0.2849, 0.4818], ["O", 0.6201, 0.1287, 0.4541], ["O", 0.0827, 0.5963, 0.7641], ["O", 0.7848, 0.7809, 0.7294], ["O", 0.0743, 0.9848, 0.9058], ["O", 0.608, 0.6184, 0.7166], ["La", 0.4909, 0.8526, 0.8822], ["Ta", 0.897, 0.0419, 0.9118], ["N", 0.8327, 0.5085, 0.7434], ["Ta", 0.1438, 0.915, 0.5919], ["Ta", 0.5293, 0.7366, 0.6242], ["O", 0.7166, 0.3965, 0.5529], ["N", 0.2027, 0.1156, 0.8542], ["O", 0.8753, 0.3596, 0.9832], ["N", 0.3416, 0.6239, 0.7561]]}, "definitions": "The barrier for holes is the channel's valence edge less the insulator's, and that for electrons is the insulator's conduction edge less the channel's. By our own rule, the glass's valence edge passes over one filled level for every 20 anions, which in oxides usually puts it 0.2 to 0.7 eV under the highest, and with nitrogen can put it further. Its conduction edge passes over up to as many empty levels that are spread over fewer than ten atoms.", "run_times": ["r²SCAN and HSE06 on the channel's crystal in our DFT code (8 atoms): 26 s on 16 vCPUs (Intel Xeon).", "melt, quench and vibrations of the glass with PET-MAD, 6 runs (96 atoms): 1,421 to 2,317 s each on 4 vCPUs (AMD EPYC).", "r²SCAN relaxation of the glass in our DFT code, 6 runs (96 atoms): 282 to 469 s each on 16 vCPUs (AMD EPYC, Intel Xeon).", "levels of the glass in our DFT code, once with HSE06 and twice with dielectric-dependent PBE0, 6 runs (96 atoms): 213 to 388 s each on 16 vCPUs (AMD EPYC).", "melt and quench of the insulator on the channel with PET-MAD, 10 runs (208 atoms): 756 to 1,163 s each on 16 vCPUs (AMD EPYC).", "r²SCAN relaxation of the stack in our DFT code, 10 runs (208 atoms): 144 to 258 s each on 16 vCPUs (AMD EPYC, Intel Xeon)."]}